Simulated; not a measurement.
{"formula": "NaPb2IO6", "space_group": "P2_1/c", "property": "surface energy and band edges", "of": {"face": "(1 0 0)", "termination": "half a plane of Na, with O at 1.02 Å beneath it as cut"}, "method": {"name": "r²SCAN on a slab, with HSE06 for the band edges that are marked so", "program": "dft", "known_error": "In our tests on ten faces, ionisation energies were on average 0.4 eV off in HSE06 and 0.8 in r²SCAN, and up to 1.1 and 1.7 too low (MgO), and seven faces' affinities 0.3 and 0.4 eV off on average, and up to 0.9 and 1.2; the surface energy is untested."}, "notes": ["The cut leaves half of one plane on each side, and a face that ends in a whole plane can have very different values.", "The cut breaks 10.4 Na–O (2.31 to 2.37 Å) and 6.9 Pb–O (2.65 Å) bonds per nm², for the two new faces together.", "The slab is bare and stoichiometric. A learned potential (PET-OMat) chose its cut and starting positions, from which r²SCAN relaxed it, with its middle held. A reconstruction may have been missed.", "The remaining notes are on the crystal's structure and ground state.", "The gap in r²SCAN is typically 20 to 30% too narrow, by our tests.", "With spin–orbit coupling a gap in r²SCAN is usually too narrow, so it needn't be nearer the real one than the gap without."], "structure": {"cell": {"a": 6.023, "b": 5.687, "c": 10.15, "beta": 125.73}, "sites": [["Na", "2a", 0, 0, 0], ["Pb", "4e", 0.2652, 0.0142, 0.7589], ["I", "2d", 0.5, 0, 0.5], ["O", "4e", 0.2077, 0.0363, 0.2796], ["O", "4e", 0.3233, 0.2057, 0.5577], ["O", "4e", 0.3306, 0.7373, 0.5204]], "relaxed_in": "r²SCAN", "starting_structure": "a calculated one from the Materials Project", "slab": {"atoms": 100, "thickness_A": 24.4, "surface_cell": {"a": 5.69, "b": 10.15, "gamma": 90.0}}}, "values": {"surface_energy_J_per_m2": 0.46, "ionisation_energy_eV": 5.08, "electron_affinity_eV": 1.67, "ionisation_energy_hse06_eV": 5.6, "electron_affinity_hse06_eV": 1.25, "gap_at_face_eV": 3.42, "tensile_surface_stress_averaged_over_directions_N_per_m": 0.5, "outer_atoms_move_out_from_slab_middle_A": {"Na": -0.27}}, "ground_state": {"method": "r²SCAN", "program": "dft", "energy_above_hull_meV_per_atom": 0, "magnetic_order": "none"}, "notes_on_the_results": {"notes": ["The values leave out spin–orbit coupling, which takes the crystal's gap from 3.42 to 3.26 eV, and can move both band edges.", "Another cut of this face gives 0.44 J/m², as the mean of its two sides."]}, "run_times": {"this_property": ["The learned potential PET-OMat, first guess at the structure, which DFT may not use (20 atoms): 9 s on 4 vCPUs (AMD EPYC).", "The learned potential PET-OMat, screening and relaxations of candidate slabs, 3 runs (at most 128 atoms): from 88 s (1 face) to 17 min (14 faces) on 16 vCPUs (AMD EPYC), summing to 21 min.", "r²SCAN relaxation in a fixed cell, 8 runs (cell with vacuum): from 28 s (40 atoms, 6 k-points, 9 steps) to 7.2 min (200 atoms, 4 k-points, 7 steps) on 16 vCPUs, summing to 13 min.", "r²SCAN single point, 11 runs (cell with vacuum): from 12 s (60 atoms, 6 k-points) to 2.1 min (200 atoms, 4 k-points) on 16 vCPUs, summing to 8.3 min.", "r²SCAN single point, 6 runs: from 12 s (20 atoms, 40 k-points) to 36 s (40 atoms, 6 k-points, cell with vacuum) on 4 vCPUs (AMD EPYC), summing to 2.2 min.", "r²SCAN single point with band energies, 4 runs (cell with vacuum): from 51 s (60 atoms, 16 k-points, bands at 22 k-points) to 5.3 min (200 atoms, 4 k-points, bands at 12 k-points) on 16 vCPUs (AMD EPYC), summing to 8.7 min.", "r²SCAN single point with band energies, 2 runs (20 atoms, 24 k-points, bands at 1 k-point): 10 to 11 s each on 4 vCPUs (AMD EPYC).", "HSE06 single point with band energies (20 atoms, 24 k-points, bands at 3 k-points): 33 s on 16 vCPUs (Intel Xeon).", "HSE06 single point, 4 runs (cell with vacuum): from 48 s (40 atoms, 6 k-points) to 4.9 min (120 atoms, 4 k-points) on 16 vCPUs (AMD EPYC), summing to 8.7 min.", "Together these used 16 vCPU-hours.", "These runs were for 4 cuts of its faces together."]}}